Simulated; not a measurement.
{"material": "amorphous SiO₂/largely crystalline HfO₂ with an oxide layer of 75% U and 25% B", "family": "dipole layers between amorphous silica and largely crystalline hafnia", "design": {"dopant": "U", "codopant": "B", "share": 25}, "added_cations_1e14_per_cm2": {"B": 1.81, "U": 5.44}, "method": "Learned potentials made this structure. NEP89 quenched the two films, and PET-MAD relaxed them, and then, with every mass set to 25 u, melted the middle of the stack at 5000 K, held it at 3200 K for 4.5 ps, cooled it to 1400 K in 9 ps and then to 100 K, and relaxed it. r²SCAN at 500 eV (PAW, Γ point, dipole correction) then relaxed it for up to 12 steps, towards 0.12 eV/Å. Atoms tagged 0 stayed where the potentials put them, and those tagged 2 moved as one body. The undoped stacks' and crystalline oxides' values were calculated beforehand in the DFT code, with the same PAW files. A threshold shift is the vacuum step of a blank, which is the same stack with a layer of HfO₂, less this stack's.", "check_against_measurements": "This method missed its check: for six elements, differences between mean shifts were 0.32 V off, where 0.25 was allowed and predicting no change gives 0.44. That supports a large change's direction, and not its size. The other quantities are unchecked. No measured shift was compared for B. No measured shift was compared for U.", "limits": "There is no silicon channel, gate metal or fixed charge, and the layer was put at the interface by hand. The potentials have no explicit long-range electrostatics. PET-MAD's energies favour large dipoles more than r²SCAN's do, so it probably exaggerates differences between layers. The slab's free faces can set its gap. The melt's height is fixed by an assumed volume for each oxide, which the added thickness mostly repeats.", "note": "This is one small glass. Its step scatters from glass to glass by 0.6 to 1.2 V, depending on the layer, so only the mean of many is a prediction. A state's shares are as the DFT code divides it among the atoms, and another division would give other shares.", "zero_of_the_shifts": "The blank only adds HfO₂ to HfO₂, which should shift nothing, yet its vacuum step lies 0.26 ± 0.05 V from that of the stack with no layer, for an unknown cause. So the zero of these shifts is unsure by about that much, and those from the blank were mostly more negative than the measured ones.", "threshold_shift_of_all_cells_V": {"mean": -0.336, "standard_error": 0.064, "cells": 117, "mean_from_the_stack_with_no_layer": -0.076}, "r2SCAN": {"vacuum_step_hafnia_less_silica_eV": -1.253, "slab_gap_eV": 1.458, "highest_filled_state_shares": {"O": 0.94, "Si": 0.0, "Hf": 0.05, "U": 0.01, "B": 0.0}, "lowest_empty_state_shares": {"O": 0.07, "Si": 0.0, "Hf": 0.0, "U": 0.92, "B": 0.0}, "threshold_shift_V": -0.113, "largest_force_left_eV_per_angstrom": 0.086, "dopants": {"B": {"effective_coordination_number": 2.98, "oxygen_bond_angstrom": 1.369, "share_of_its_oxygens_on_Si": 0.5, "share_of_its_oxygens_on_Hf": 0.33}, "U": {"effective_coordination_number": 3.94, "oxygen_bond_angstrom": 1.968, "share_of_its_oxygens_on_Si": 0.2, "share_of_its_oxygens_on_Hf": 0.44}}, "Si_O_Si_bridges": 42, "oxygens_on_one_Si": 12, "O_O_bonds": 0}, "structure_from_the_learned_potentials": {"cell_angstrom": [10.5, 10.5, 30.0], "elements": "O O O O O Si Si O Si Si Si Si O O O O O O Si O O O Si O Si Si O Si Si O O O O O O Si O O O O Si O O O O Si Si Si O O O Si Si Si O O O O O O O Si O O O Si O O Si Si O O Hf O O O Hf Hf O O O O Hf O O Hf O O Hf O Hf O O O Hf O O O O O Hf Hf O O O O O O O Hf O O O O O O O Hf Hf Hf Hf O O O O O Hf O O Hf Hf O O Hf Hf O O Hf Hf O Hf Hf O O U U O O U O O O O B O O O O U O O O O O O U O O O O B O U", "tags": "00011101110100101100001110110011101000110001010010101100001001111000111112211211212111211122221112222112222221121112112221112222221211211211122111111111111111111111111111111", "positions_angstrom": [[0.65, 7.372, 8.686], [7.923, 1.244, 8.915], [8.606, 9.774, 5.902], [2.542, 3.48, 12.871], [2.434, 0.32, 11.409], [7.71, 6.803, 10.101], [7.054, 9.508, 6.344], [6.339, 7.269, 10.868], [7.858, 2.855, 9.274], [5.256, 6.472, 11.782], [3.577, 5.791, 7.277], [3.154, 10.44, 12.793], [9.646, 9.429, 8.209], [1.666, 3.479, 5.35], [8.881, 7.906, 10.16], [0.365, 2.667, 7.448], [3.106, 1.189, 13.916], [3.845, 6.422, 10.999], [6.63, 6.561, 7.08], [2.725, 1.775, 6.971], [2.504, 6.864, 6.677], [7.392, 6.573, 8.524], [3.201, 2.806, 14.197], [0.189, 1.415, 10.898], [5.423, 3.565, 11.0], [6.426, 0.661, 8.652], [5.723, 0.4, 10.073], [9.655, 2.239, 11.766], [10.016, 9.482, 6.641], [9.395, 3.806, 5.577], [8.636, 2.896, 10.696], [8.257, 5.484, 10.875], [4.699, 10.237, 12.383], [0.58, 0.2, 6.458], [5.522, 2.228, 11.896], [1.262, 1.297, 7.461], [8.175, 3.65, 7.89], [7.003, 2.709, 5.65], [6.376, 3.398, 9.701], [3.931, 3.841, 10.452], [0.353, 3.848, 6.301], [1.536, 0.612, 8.89], [5.041, 6.431, 7.368], [8.463, 7.152, 12.868], [3.737, 4.37, 6.531], [10.229, 2.927, 19.727], [5.783, 1.675, 5.96], [3.136, 2.977, 5.966], [9.139, 1.346, 13.008], [4.432, 2.27, 5.233], [5.142, 7.015, 13.288], [7.929, 3.869, 6.303], [3.045, 5.196, 10.289], [1.18, 0.263, 10.418], [6.676, 9.743, 7.917], [6.801, 7.912, 6.175], [5.627, 1.62, 7.594], [6.175, 0.134, 5.518], [5.936, 5.419, 15.6], [0.434, 5.36, 6.918], [0.163, 8.031, 6.224], [10.17, 8.465, 9.397], [0.523, 9.296, 10.482], [5.813, 4.898, 11.9], [10.343, 2.635, 18.167], [0.928, 6.899, 7.131], [2.892, 5.455, 8.708], [7.207, 5.324, 6.193], [5.822, 0.635, 11.68], [1.267, 4.414, 12.525], [1.618, 5.038, 11.056], [10.347, 3.582, 12.405], [4.879, 7.177, 15.227], [1.547, 0.397, 22.754], [10.291, 8.502, 24.764], [8.108, 1.074, 18.808], [7.937, 0.254, 16.802], [3.294, 1.813, 23.238], [0.887, 3.867, 20.25], [10.399, 9.75, 21.138], [6.795, 0.444, 24.709], [6.498, 4.49, 20.253], [10.292, 7.062, 23.241], [7.279, 3.651, 17.526], [3.42, 8.26, 17.125], [8.614, 0.053, 20.622], [5.042, 8.177, 22.951], [4.58, 3.796, 17.347], [1.649, 5.597, 20.623], [10.278, 3.877, 16.16], [5.043, 9.65, 24.339], [8.554, 5.648, 22.755], [3.293, 0.444, 24.711], [8.54, 8.174, 22.953], [3.059, 8.066, 19.026], [2.347, 3.298, 15.462], [6.455, 1.585, 16.042], [6.789, 8.502, 24.767], [5.043, 2.928, 22.947], [6.795, 5.693, 24.71], [5.043, 4.399, 24.338], [1.558, 0.142, 20.543], [1.284, 9.291, 18.917], [10.296, 5.693, 24.714], [3.293, 5.695, 24.712], [3.294, 8.504, 24.765], [8.554, 0.396, 22.755], [1.546, 5.647, 22.755], [10.295, 0.442, 24.712], [8.412, 5.655, 20.561], [2.019, 1.583, 19.009], [8.544, 2.925, 22.952], [3.261, 1.457, 21.225], [10.248, 6.438, 21.069], [4.748, 3.204, 14.405], [1.543, 8.175, 22.954], [6.598, 9.457, 17.671], [4.992, 0.497, 20.672], [3.292, 7.064, 23.24], [6.791, 7.064, 23.241], [1.544, 9.649, 24.34], [3.482, 4.544, 19.977], [8.795, 9.0, 19.396], [6.874, 1.624, 21.134], [5.048, 0.401, 22.754], [10.295, 3.252, 24.762], [8.544, 9.648, 24.34], [6.792, 3.254, 24.764], [1.546, 2.925, 22.951], [1.546, 4.398, 24.339], [10.246, 7.98, 18.343], [3.296, 3.253, 24.764], [6.852, 6.888, 21.097], [6.977, 2.74, 19.322], [6.792, 1.815, 23.239], [3.118, 6.212, 15.41], [5.134, 1.864, 19.183], [8.547, 4.399, 24.339], [6.896, 8.222, 19.136], [6.579, 9.624, 20.548], [4.969, 5.733, 20.586], [10.295, 1.812, 23.238], [5.044, 5.649, 22.753], [3.244, 6.914, 21.105], [8.887, 8.023, 14.982], [8.322, 5.261, 13.03], [4.74, 9.275, 15.241], [8.455, 6.673, 18.845], [3.234, 2.799, 18.189], [2.577, 9.276, 13.701], [1.456, 6.808, 19.048], [0.138, 6.852, 16.649], [1.345, 10.407, 16.149], [8.153, 0.442, 13.366], [7.207, 0.21, 12.375], [3.65, 1.204, 16.905], [10.243, 1.632, 20.751], [8.816, 3.694, 19.999], [6.279, 3.501, 15.792], [7.636, 3.633, 13.716], [7.082, 7.765, 15.464], [1.944, 4.594, 17.649], [0.89, 5.412, 13.733], [8.149, 10.281, 14.568], [9.17, 1.775, 16.319], [3.033, 9.986, 15.779], [10.482, 8.362, 14.298], [9.269, 9.144, 16.868], [5.033, 7.161, 19.131], [8.734, 5.745, 14.876], [9.906, 2.745, 16.863], [3.498, 9.645, 20.211], [1.341, 5.222, 15.901]]}, "structure_after_r2SCAN": {"cell_angstrom": [10.5, 10.5, 30.0], "elements": "O O O O O Si Si O Si Si Si Si O O O O O O Si O O O Si O Si Si O Si Si O O O O O O Si O O O O Si O O O O Si Si Si O O O Si Si Si O O O O O O O Si O O O Si O O Si Si O O Hf O O O Hf Hf O O O O Hf O O Hf O O Hf O Hf O O O Hf O O O O O Hf Hf O O O O O O O Hf O O O O O O O Hf Hf Hf Hf O O O O O Hf O O Hf Hf O O Hf Hf O O Hf Hf O Hf Hf O O U U O O U O O O O B O O O O U O O O O O O U O O O O B O U", "tags": "00011101110100101100001110110011101000110001010010101100001001111000111112211211212111211122221112222112222221121112112221112222221211211211122111111111111111111111111111111", "positions_angstrom": [[0.65, 7.372, 8.686], [7.923, 1.244, 8.915], [8.606, 9.774, 5.902], [2.554, 3.509, 12.834], [2.622, 0.156, 11.27], [7.722, 6.836, 10.077], [7.054, 9.508, 6.344], [6.358, 7.3, 10.837], [7.922, 2.851, 9.271], [5.282, 6.539, 11.784], [3.577, 5.791, 7.277], [3.274, 10.423, 12.713], [9.646, 9.429, 8.209], [1.666, 3.479, 5.35], [8.901, 7.921, 10.166], [0.365, 2.667, 7.448], [3.155, 1.216, 13.785], [3.873, 6.444, 11.001], [6.63, 6.561, 7.08], [2.725, 1.775, 6.971], [2.504, 6.864, 6.677], [7.392, 6.573, 8.524], [3.263, 2.82, 14.121], [0.505, 1.533, 11.049], [5.485, 3.609, 11.027], [6.426, 0.661, 8.652], [5.714, 0.421, 10.063], [9.808, 2.307, 11.746], [10.016, 9.482, 6.641], [9.395, 3.806, 5.577], [8.854, 2.888, 10.587], [8.29, 5.493, 10.808], [4.84, 10.248, 12.407], [0.58, 0.2, 6.458], [5.56, 2.254, 11.894], [1.262, 1.297, 7.461], [8.175, 3.65, 7.89], [7.003, 2.709, 5.65], [6.483, 3.425, 9.771], [4.007, 3.881, 10.444], [0.353, 3.848, 6.301], [1.536, 0.612, 8.89], [5.041, 6.431, 7.368], [8.324, 7.215, 12.852], [3.737, 4.37, 6.531], [10.472, 3.11, 19.47], [5.783, 1.675, 5.96], [3.136, 2.977, 5.966], [9.259, 1.391, 12.947], [4.432, 2.27, 5.233], [5.178, 7.154, 13.253], [7.929, 3.869, 6.303], [3.094, 5.216, 10.276], [1.266, 0.27, 10.429], [6.676, 9.743, 7.917], [6.801, 7.912, 6.175], [5.627, 1.62, 7.594], [6.175, 0.134, 5.518], [6.103, 5.466, 15.277], [0.434, 5.36, 6.918], [0.163, 8.031, 6.224], [10.186, 8.485, 9.4], [0.486, 9.363, 10.494], [5.86, 4.96, 11.922], [10.559, 2.782, 17.917], [0.928, 6.899, 7.131], [2.892, 5.455, 8.708], [7.207, 5.324, 6.193], [5.899, 0.674, 11.655], [1.323, 4.482, 12.475], [1.651, 5.048, 10.994], [10.372, 3.702, 12.413], [5.054, 7.288, 15.22], [1.802, 0.628, 22.48], [10.547, 8.733, 24.49], [8.354, 1.276, 18.582], [8.148, 0.407, 16.626], [3.55, 2.044, 22.964], [1.154, 4.027, 19.981], [10.674, 9.953, 20.863], [7.051, 0.674, 24.435], [6.763, 4.694, 20.012], [10.548, 7.293, 22.967], [7.441, 3.818, 17.268], [3.722, 8.217, 16.871], [8.866, 0.25, 20.379], [5.298, 8.407, 22.677], [4.726, 3.983, 17.109], [1.903, 5.764, 20.361], [10.443, 4.052, 15.943], [5.299, 9.88, 24.065], [8.81, 5.879, 22.481], [3.549, 0.675, 24.436], [8.796, 8.405, 22.679], [3.322, 8.201, 18.823], [2.479, 3.305, 15.44], [6.621, 1.685, 15.831], [7.045, 8.733, 24.493], [5.299, 3.159, 22.673], [7.05, 5.924, 24.436], [5.299, 4.63, 24.064], [1.834, 0.324, 20.284], [1.586, 9.434, 18.677], [10.552, 5.924, 24.44], [3.549, 5.925, 24.438], [3.55, 8.735, 24.491], [8.81, 0.627, 22.481], [1.801, 5.877, 22.481], [10.551, 0.673, 24.438], [8.668, 5.854, 20.305], [2.207, 1.715, 18.723], [8.8, 3.156, 22.678], [3.518, 1.672, 20.936], [10.505, 6.659, 20.769], [4.811, 3.23, 14.285], [1.798, 8.406, 22.68], [6.771, 9.707, 17.523], [5.249, 0.698, 20.407], [3.548, 7.295, 22.966], [7.047, 7.294, 22.967], [1.8, 9.88, 24.066], [3.731, 4.75, 19.751], [9.041, 9.183, 19.181], [7.115, 1.844, 20.87], [5.304, 0.632, 22.48], [10.551, 3.483, 24.488], [8.8, 9.879, 24.066], [7.048, 3.484, 24.489], [1.802, 3.156, 22.676], [1.802, 4.629, 24.065], [10.487, 8.138, 18.156], [3.552, 3.484, 24.49], [7.108, 7.101, 20.831], [7.217, 2.942, 19.09], [7.048, 2.046, 22.965], [3.319, 6.191, 15.286], [5.371, 2.085, 18.921], [8.803, 4.629, 24.065], [7.144, 8.418, 18.926], [6.844, 9.829, 20.335], [5.234, 5.921, 20.332], [10.551, 2.043, 22.964], [5.3, 5.88, 22.479], [3.49, 7.137, 20.805], [8.978, 8.061, 14.894], [8.339, 5.305, 12.92], [4.914, 9.425, 15.076], [8.69, 6.86, 18.594], [3.433, 2.934, 17.947], [2.682, 9.296, 13.663], [1.718, 6.959, 18.774], [0.262, 7.024, 16.447], [1.543, 10.479, 16.06], [8.265, 0.492, 13.252], [7.34, 0.293, 12.242], [3.874, 1.34, 16.709], [10.478, 1.837, 20.508], [9.075, 3.905, 19.728], [6.424, 3.567, 15.557], [7.694, 3.622, 13.556], [7.198, 7.796, 15.538], [2.094, 4.755, 17.487], [1.065, 5.568, 13.63], [8.235, 10.306, 14.439], [9.351, 1.943, 16.07], [3.222, 10.058, 15.664], [10.477, 8.414, 14.034], [9.459, 9.292, 16.677], [5.31, 7.329, 18.872], [8.862, 5.747, 14.715], [10.087, 2.901, 16.631], [3.792, 9.841, 19.92], [1.521, 5.352, 15.74]]}, "run_times": ["melt and quench of 2 cells with the learned potential PET-MAD, 64 runs (173 atoms): 2,401 to 6,276 s each on 4 vCPUs (AMD EPYC, Intel Xeon).", "r²SCAN relaxation, 126 runs (173 atoms): 574 to 7,458 s each on 16 vCPUs (AMD EPYC, Intel Xeon).", "HSE06 single point, 4 runs (173 atoms): 693 to 2,666 s each on 16 vCPUs (AMD EPYC, Intel Xeon)."]}